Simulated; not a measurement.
{"formula": "La3Ge3Br2", "space_group": "C2/m", "property": "orbital make-up of the electronic states", "method": {"name": "r²SCAN+rVV10, with Löwdin's projections of the states", "program": "our DFT code", "known_error": "In our tests on 61 crystals, our DFT code and VASP agreed within 0.05 eV on a centre and 1 point on a share nine times in ten, but another choice of orbitals often changes a share by 10 to 60% of itself, and typically moves a centre by 0.1 eV, or by 0.3 for an early metal's d and 0.7 for a metal's p."}, "notes": ["Our DFT code projects the states on free atoms' orbitals, made orthogonal by Löwdin's method, and our own script averages over energy, so counts and shares are approximate.", "A shell's centre is the mean energy of the middle 80% of its filled states, over all its element's atoms, and its marks are the means around their 10% and 90% points. Its count includes its share of the bonds, so a formally empty shell has one too.", "Energies are from the Fermi level, and states are counted down to −12 eV, or −17 for La 5d, Ge 4s, Ge 4p and Br 4p. A shell may have gaps between its marks, so its centre is a mean and needn't be a level. Weight in a distant band can pull a mark far out, and the centre too.", "Densities of states are of both spins, and are converged to about 5%, except beside narrow peaks and in dips. Those at the Fermi level are averaged over about 0.1 eV, so beside a steep edge they take in its tail.", "The rest of the states lies in shells that aren't named, such as most elements' outer s, or in no orbital, as between the atoms. Most metals' empty p shells aren't projected on, so their neighbours' counts and shares take in part of that weight.", "The d shell of La is wide enough to take in part of the neighbours' states, so its weight in the filled states and at the Fermi level can be too high.", "The f shell of La is empty in the free atom, so its count is mixed in from other states, and its weight in the filled states and at the Fermi level depends much on the projection.", "These states are calculated without spin–orbit coupling, which would split Br 4p."], "values": {"filled_shells": {"La 5d": {"electrons_per_atom": 2.0, "centre_eV": -3.0, "lower_mark_eV": null, "upper_mark_eV": -0.5}, "La 4f": {"electrons_per_atom": 0.2, "centre_eV": -2.36, "lower_mark_eV": -5.9, "upper_mark_eV": -0.3}, "Ge 4s": {"electrons_per_atom": 1.3, "centre_eV": -8.58, "lower_mark_eV": -10.6, "upper_mark_eV": -5.1}, "Ge 4p": {"electrons_per_atom": 2.7, "centre_eV": -2.66, "lower_mark_eV": -6.3, "upper_mark_eV": -1.4}, "Br 4p": {"electrons_per_atom": 5.3, "centre_eV": -5.18, "lower_mark_eV": -6.0, "upper_mark_eV": -3.8}}, "states_at_the_fermi_level_per_eV_per_atom": 0.27, "mean_states_per_eV_per_atom_in_ranges_from_the_fermi_level": {"−1.5 to 0 eV": 0.23, "−0.3 to 0 eV": 0.28, "0 to 0.3 eV": 0.29, "0 to 1.5 eV": 0.77}, "shares_at_the_fermi_level_percent": {"La 5d": 63, "Ge 4p": 19, "La 4f": 10, "Br 4p": 2, "Ge 4s": 1, "the rest": 5}, "states_at_the_fermi_level_per_eV_per_atom_of_its_element": {"La 5d": 0.45, "La 4f": 0.072, "Ge 4s": 0.009, "Ge 4p": 0.13, "Br 4p": 0.021}}, "structure": {"cell": {"a": 18.658, "b": 4.337, "c": 10.878, "beta": 98.07}, "sites": [["La", "4i", 0.0312, 0, 0.3307], ["La", "4i", 0.1125, 0, 0.9888], ["La", "4i", 0.1771, 0, 0.6467], ["Ge", "4i", 0.4076, 0, 0.2199], ["Ge", "4i", 0.4323, 0, 0.4552], ["Ge", "4i", 0.4769, 0, 0.8843], ["Br", "4i", 0.2008, 0, 0.3692], ["Br", "4i", 0.2753, 0, 0.8913]], "relaxed_in": "r²SCAN+rVV10", "starting_structure": "a measured one from the Crystallography Open Database"}, "ground_state": {"method": "r²SCAN+rVV10", "program": "our DFT code", "energy_above_hull_meV_per_atom": 0, "magnetic_order": "none"}, "notes_on_the_results": {"notes": ["Part of La 5d lies far down, among the s bands, which pull its lower mark down to −8.0 eV, so that isn't given as a value.", "Within 1.5 eV of the Fermi level the density of states, per eV and atom and averaged over about 0.1 eV, is highest (2.78) at the upper end of that range. Within 1.5 eV of the Fermi level it is lowest (0.14) at −0.50 eV."]}, "run_times": {"this_property": ["Our DFT code, r²SCAN+rVV10 single point with density of states (16 atoms, 324 k-points, 1,536-point k-mesh for the density of states): 2.6 min on 16 vCPUs (AMD EPYC)."]}}